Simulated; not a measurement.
{"formula": "Y6CoTe2", "space_group": "Amm2", "property": "altermagnetism and spin splitting", "method": {"name": "r²SCAN+rVV10", "program": "dft", "known_error": "Its classing of a given order agreed with a second analysis for all 137 antiferromagnets in our tests, so it is as sure as the calculated order and structure."}, "notes": ["The values leave out spin–orbit coupling.", "The remaining notes are on the crystal's structure and ground state.", "r²SCAN+rVV10 can give a metal moments that are too large, or that the real one lacks, and can choose the wrong order."], "caution": "The crystal's structure or ground state is in some doubt; see the notes after the results.", "values": {"is_altermagnet": false, "largest_spin_moment_within_a_sphere_μB": 1.27}, "structure": {"cell": {"a": 3.968, "b": 14.583, "c": 8.259}, "sites": [["Y", "2a", 0, 0, 0], ["Y", "2b", 0.5, 0, 0.3674], ["Y", "4d", 0, 0.2019, 0.4005], ["Y", "4e", 0.5, 0.1196, 0.7175], ["Co", "2a", 0, 0, 0.6199], ["Te", "4e", 0.5, 0.1663, 0.1014]], "relaxed_in": "r²SCAN+rVV10", "starting_structure": "a calculated one from the Alexandria database"}, "ground_state": {"method": "r²SCAN+rVV10", "program": "dft", "energy_above_hull_meV_per_atom": 22, "magnetic_order": "antiferromagnetic"}, "notes_on_the_results": {"notes": ["In the calculated order, spins are parallel out to 8.26 Å, and opposed in all of the Co–Co pairs at 8.38 Å and in none at 9.16 Å. The real crystal's pattern can be another.", "It isn't an altermagnet, since a translation takes one spin's atoms to the other's, which makes the two spins' bands the same at every k-point. None of the orders that were searched is one.", "The remaining notes are on the crystal's structure and ground state.", "The crystal's relaxation began in space group P-62m with 9 atoms in the primitive cell, and didn't keep that symmetry.", "Against the structure on which the magnetic orders were first compared, the lowest one's relaxation strains the crystal by up to 1.3% and shifts atoms by up to 0.14 Å."]}}